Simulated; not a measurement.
{"formula": "Cs3In2Cl9", "space_group": "R-3c", "property": "band gap under pressure", "method": {"name": "r²SCAN+rVV10, from cells of slightly less and more volume with the shape and atoms relaxed, at 0 K", "program": "dft", "known_error": "In our tests of r²SCAN on nine mostly stiff crystals without moments, the gap's dE/d ln V was on average 1.0 eV from the measured one and its dE/dP 7 meV per GPa, though a soft crystal's error per GPa can be many times that."}, "notes": ["The remaining notes are on the crystal's structure and ground state.", "The gap of a halide in r²SCAN+rVV10 is typically 25 to 35% too narrow, by our tests."], "caution": "Some of these results are doubtful; see the notes after them.", "structure": {"cell": {"a": 12.637, "c": 18.01}, "sites": [["Cs", "18e", 0.3398, 0, 0.25], ["In", "12c", 0, 0, 0.1505], ["Cl", "18e", 0.8456, 0, 0.25], ["Cl", "36f", 0.0036, 0.1733, 0.4117]], "relaxed_in": "r²SCAN+rVV10", "starting_structure": "a measured one from the Crystallography Open Database"}, "values": {"gap_slope_with_pressure_meV_per_GPa": 11.6, "gap_slope_with_log_volume_eV": -0.21, "least_direct_gap_slope_with_log_volume_eV": -0.21, "hydrostatic_bulk_modulus_GPa": 18.1}, "ground_state": {"method": "r²SCAN+rVV10", "program": "dft", "energy_above_hull_meV_per_atom": 0, "band_gap_eV": 4.1, "magnetic_order": "none"}, "notes_on_the_results": {"notes": ["With 2% less and more volume (steps of 0.02 in ln V), and the shape and atoms relaxed, the pressure changes by +0.39 and −0.34 GPa, which is a bulk modulus of 18.1 GPa. Each 1% of volume changes a by 0.29% and c by 0.43%.", "The r²SCAN+rVV10 gap changes by +5 meV when squeezed and by −3 meV when stretched, so dE/d ln V is −0.21 eV and dE/dP is 11.6 meV per GPa.", "The gap stays direct, so the least direct gap has nearly the same slope.", "A slope of under 1 eV in the volume is within the method's error, so even its sign is unsure."]}, "run_times": {"this_property": ["r²SCAN+rVV10 relaxation in a fixed cell, 5 runs (28 atoms, 50 k-points): from 14 s (1 step) to 27 s (5 steps) on 16 vCPUs (AMD EPYC), summing to 1.8 min.", "r²SCAN+rVV10 single point with band energies, 3 runs (28 atoms, 3×3×3 k-mesh, bands at 22 k-points): 15 to 16 s each on 16 vCPUs (AMD EPYC), summing to 47 s.", "Together these used 42 vCPU-minutes."]}}